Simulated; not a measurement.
{"formula": "LaMgAu4Al2", "space_group": "R-3m", "property": "plasma frequency and Fermi velocity", "method": {"name": "r²SCAN", "program": "The DFT code and BoltzTraP2 26.3.1", "known_error": "In our tests on 28 metals, its plasma frequencies missed the measured ones by 13% in the median and were mostly too high, most of all in the magnets Fe and FeSn, at 1.7 and 2.6 times the measured."}, "notes": ["BoltzTraP2 interpolated the bands from 391 irreducible k-points. The sums over the Fermi surface are at 300 K, without spin–orbit coupling. The plasma frequency is Drude's, unscreened. All electrons are taken to have one mean free path λ, which isn't calculated. Correlations that make electrons heavier are left out."], "values": {"plasma_frequency_eV": 5.32, "rms_fermi_velocity_1e5_m_per_s": 7.29, "resistivity_times_mean_free_path_1e-16_ohm_m2": 13.5, "lowest_plasma_frequency_eV": 3.99, "highest_plasma_frequency_eV": 5.87, "resistivity_times_mean_free_path_along_best_axis_1e-16_ohm_m2": 11.5, "resistivity_times_mean_free_path_along_worst_axis_1e-16_ohm_m2": 20.7}, "structure": {"cell": {"a": 4.466, "c": 27.277}, "sites": [["La", "3a", 0, 0, 0], ["Mg", "3b", 0, 0, 0.5], ["Au", "6c", 0, 0, 0.1322], ["Au", "6c", 0, 0, 0.3999], ["Al", "6c", 0, 0, 0.2378]], "relaxed_in": "r²SCAN", "starting_structure": "a calculated one from the Alexandria database"}, "ground_state": {"method": "r²SCAN", "program": "dft", "energy_above_hull_meV_per_atom": 77, "magnetic_order": "none"}, "notes_on_the_results": {"notes": ["The plasma frequency is 5.87 eV in the ab plane and 3.99 along c, with a root mean square of 5.32. On their own k-mesh, these sums have 0.40 states per eV and atom at the Fermi level.", "The resistivity times λ is 11.5 × 10⁻¹⁶ Ω m² in the ab plane and 20.7 along c, with a harmonic mean of 13.5."]}, "run_times": {"this_property": ["r²SCAN single point with band energies (8 atoms, 338 k-points, bands at 60 k-points): 14 s on 4 vCPUs (Intel Xeon).", "r²SCAN single point with band energies, 4 runs (8 atoms, 338 k-points): from 9 s (bands at 144 k-points) to 14 s (bands at 320 k-points) on 16 vCPUs (AMD EPYC), summing to 51 s.", "BoltzTraP2, band interpolation and Boltzmann transport, 3 runs (8 atoms, 7 bands): from 10 s (144 irreducible k-points) to 23 s (391 irreducible k-points) on 4 vCPUs (Intel Xeon), summing to 45 s.", "Together these used 18 vCPU-minutes."]}}